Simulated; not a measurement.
{"formula": "Na6AlF12", "space_group": "R-3", "property": "effective masses", "method": {"name": "r²SCAN without spin–orbit coupling or phonons, as the bare bands' conductivity masses, averaged over each edge's carriers at 300 K", "program": "The DFT code and BoltzTraP2 26.3.1"}, "notes": ["A carrier's mass is the harmonic mean over directions.", "The distance to the next band is the least at one k-point, among the states within 0.1 eV of the edge.", "A density-of-states mass is that of one band with both spins which would hold as many carriers.", "The moments are held in their order, which a real crystal may have lost at 300 K. Another order, even of nearly the same energy, can halve or double a heavy mass.", "Values are capped at 50 mₑ. A heavier mass is only rough, and the interpolation's noise can make it far too light.", "Coordinates of k are in the reciprocal axes of the conventional cell.", "The remaining notes are on the crystal's structure and ground state.", "Where the moments lie on non-metals, the gap in r²SCAN can be far narrower than a hybrid functional's.", "r²SCAN can choose the wrong magnetic order, or give one to a crystal that really has none."], "caution": "Some of these results are doubtful; see the notes after them.", "structure": {"cell": {"a": 9.597, "c": 9.071}, "sites": [["Na", "18f", 0.0562, 0.4747, 0.3279], ["Al", "3a", 0, 0, 0], ["F", "18f", 0.0418, 0.1748, 0.89], ["F", "18f", 0.0799, 0.2503, 0.3954]], "relaxed_in": "r²SCAN", "starting_structure": "a calculated one from the Alexandria database"}, "values": {"electron_mass_mₑ": 3.8, "electron_masses_by_direction_mₑ": {"in the ab plane": 4.3, "along c": 3.0}, "electron_density_of_states_mass_mₑ": 2.2, "effective_density_of_conduction_states_at_300_K_per_cm3": 8.2e+19, "conduction_bottom_at": "zone-boundary point k = (0, 1, 0.5)", "distance_to_the_next_conduction_band_of_its_spin_eV": 0.36, "distance_to_the_conduction_bottom_of_the_other_spin_eV": "over 5", "hole_mass_mₑ": "over 50", "hole_masses_by_direction_mₑ": {"in the ab plane": 47, "along c": "over 50"}, "hole_density_of_states_mass_mₑ": 21, "effective_density_of_valence_states_at_300_K_per_cm3": 2.5e+21, "valence_top_at": "zone-boundary point k = (0, 1, 0.5)", "distance_to_the_next_valence_band_of_its_spin_eV": 0.01, "distance_to_the_valence_top_of_the_other_spin_eV": 0.02}, "ground_state": {"method": "r²SCAN", "program": "dft", "energy_above_hull_meV_per_atom": 32, "magnetic_order": "ferromagnetic"}, "notes_on_the_results": {"notes": ["Electrons, whose edge lies at the zone-boundary point k = (0, 1, 0.5): 4.30 mₑ in the ab plane and 3.01 along c, with a harmonic mean of 3.76. Their density-of-states mass, that of one band with both spins which would hold as many carriers as all their valleys do, is 2.20 mₑ. At the edge's own wavevector, the next band of its spin lies 0.55 eV higher. Among the states within 0.1 eV of the edge, that vertical distance falls to about 0.36 eV. The other spin's edge lies about 6.52 eV higher.", "Holes, whose edge lies at the zone-boundary point k = (0, 1, 0.5): 46.6 mₑ in the ab plane and 72 along c, with a harmonic mean of 53. Their density-of-states mass, that of one band with both spins which would hold as many carriers as all their valleys do, is 21.2 mₑ. At the edge's own wavevector, the next band of its spin lies 0.09 eV lower. Among the states within 0.1 eV of the edge, that vertical distance falls to about 0.01 eV. The other spin's edge lies about 0.02 eV lower.", "The gap of these bands, 1.13 eV, is well under HSE06's, 2.96, so their edges may be other states than the real ones, or have other shapes."], "on_the_method": {"known_error": "We have no test on magnets or on bands as narrow as its electrons' and holes', whose masses depend strongly on the functional, and whose real carriers often hop as small polarons."}}, "run_times": {"this_property": ["r²SCAN single point with band energies, 4 runs (19 atoms, 160 k-points, spin-polarised): from 13 s (bands at 140 k-points) to 31 s (bands at 320 k-points) on 16 vCPUs, summing to 84 s.", "BoltzTraP2, band interpolation and Boltzmann transport (19 atoms, 15 bands, 166 irreducible k-points): 11 s on 4 vCPUs (AMD EPYC).", "Together these used 23 vCPU-minutes."]}}